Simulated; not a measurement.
{"formula": "SrNi2Sn2", "space_group": "P4/nmm", "property": "surface energy and work function", "of": {"face": "(1 0 1)", "terminations": ["2 Sr, with NiSn at 1.03 Å beneath it as cut", "NiSn, with NiSn at 0.51 Å and NiSn at 1.55 Å beneath it as cut"]}, "method": {"name": "r²SCAN on a slab", "program": "dft", "known_error": "In our r²SCAN tests, work functions were 0.2 eV too low on average and up to 0.7 (37 faces of 16 crystals), and five elements' mean surface energies within 21% of measurement; compounds' are untested."}, "notes": ["The slab has no spin, so any moment that Ni would take up at the face is left out.", "The surface stress is rough: in our test on one face of a metal, it went from 0.8 to 1.9 N/m with the mesh and the thickness.", "The cut breaks 15.9 Sr–Ni (3.36 to 3.44 Å), 15.9 Sr–Sn (3.42 to 3.47 Å), 7.9 Ni–Sn (2.56 to 2.60 Å) and 4.0 Sn–Sn (3.17 Å) bonds per nm², for the two new faces together.", "The slab's two sides differ, so its energy and stress are their means, and any pair of numbers is in the order of the terminations.", "The slab is bare and stoichiometric. A learned potential (PET-OMat) chose its cut and starting positions, from which r²SCAN relaxed it, with its middle held. A reconstruction may have been missed, and no other thickness was tried.", "The values leave out spin–orbit coupling."], "values": {"mean_surface_energy_J_per_m2": 1.06, "work_function_eV": [2.19, 4.59], "mean_tensile_surface_stress_averaged_over_directions_N_per_m": 0.9, "outer_atoms_move_out_from_slab_middle_A": [{"Sr": -0.18}, {"Ni": -0.56, "Sn": 0.01}]}, "structure": {"origin_choice": 2, "cell": {"a": 4.483, "c": 10.31}, "sites": [["Sr", "2c", 0.25, 0.25, 0.2426], ["Ni", "2a", 0.75, 0.25, 0], ["Ni", "2c", 0.25, 0.25, 0.6279], ["Sn", "2b", 0.75, 0.25, 0.5], ["Sn", "2c", 0.25, 0.25, 0.8807]], "relaxed_in": "r²SCAN", "starting_structure": "a calculated one from the Open Quantum Materials Database", "slab": {"atoms": 30, "thickness_A": 12.3, "surface_cell": {"a": 4.48, "b": 11.24, "gamma": 90.0}}}, "ground_state": {"method": "r²SCAN", "program": "dft", "energy_above_hull_meV_per_atom": 22, "magnetic_order": "none"}, "notes_on_the_results": {"notes": ["Another cut of this face gives 1.04 J/m²."]}, "run_times": {"this_property": ["The learned potential PET-OMat, first guess at the structure, which DFT may not use (10 atoms): 8 s on 4 vCPUs (Intel Xeon).", "The learned potential PET-OMat, screening and relaxations of candidate slabs, 4 runs (at most 112 atoms): from 31 s (1 face) to 6.7 min (13 faces) on 16 vCPUs, summing to 8.6 min.", "r²SCAN relaxation in a fixed cell, 6 runs (cell with vacuum): from 40 s (30 atoms, 36 k-points, 4 steps) to 4.3 min (60 atoms, 20 k-points, 4 steps) on 16 vCPUs (Intel Xeon), summing to 10 min.", "r²SCAN single point, 11 runs: from 12 s (10 atoms, 1,183 k-points) to 3.5 min (60 atoms, 35 k-points, cell with vacuum) on 16 vCPUs, summing to 10 min.", "Together these used 7.7 vCPU-hours.", "These runs were for 6 cuts of its faces together."]}}